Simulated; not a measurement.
{"formula": "BiOBr", "space_group": "P4/nmm", "property": "formation and cohesive energy", "units": {"formation energy": "eV per atom", "cohesive energy": "eV per atom"}, "notes": ["The measured volume is a single paper's, mostly at room temperature, and other papers' can differ from it by 1 or 2%.", "These energies are for 0 K, without zero-point motion, and without spin–orbit coupling unless their method names it.", "The starting structure is a measured one from the Crystallography Open Database, with 6 atoms in the primitive cell.", "A method without structure_from relaxed the crystal itself. Its time sums all of its runs on this crystal, with any search of magnetic orders. A method with structure_from starts from that ground state, whose runs its time leaves out, and so does one with relaxed_again_from, which then relaxes the crystal by its own method. Runs on elements and free atoms, which many crystals share, are mostly left out too. Machines differ, so like runs' times can differ severalfold. K-points are counted before symmetry."], "caution": "Some of these results are doubtful; see the notes after them.", "calculated": {"the local density approximation": [{"method": "LDA", "program": "our DFT code", "notes": ["Its PAW files were made for PBE, and in tests two programs' LDA formation energies typically differed by 0.01 eV per atom, and by 0.02 in oxides."], "values": {"formation energy": -1.303}, "volume_above_measured_percent": -4.0, "vCPU_hours": 0.034, "longest_run": "Our DFT code, LDA relaxation (6 atoms, 72 k-points, 11 steps): 12 s on 4 vCPUs (AMD EPYC)"}], "GGAs": [{"method": "BLYP", "program": "our DFT code", "caution": "Some of these results are doubtful; see the notes after them.", "values": {"formation energy": -1.096}, "volume_above_measured_percent": 74.2, "vCPU_hours": 0.11, "longest_run": "Our DFT code, BLYP relaxation (6 atoms, 243 k-points, 22 steps): 45 s on 4 vCPUs (AMD EPYC)"}, {"method": "PBE", "program": "VASP 6.6.1", "values": {"formation energy": -1.12}, "volume_above_measured_percent": 19.1}, {"method": "PBE", "program": "our DFT code", "values": {"formation energy": -1.123}, "volume_above_measured_percent": 19.0, "vCPU_hours": 0.036, "longest_run": "Our DFT code, PBE relaxation (6 atoms, 64 k-points, 18 steps): 15 s on 4 vCPUs (AMD EPYC)"}, {"method": "PBEsol", "program": "our DFT code", "values": {"formation energy": -1.179}, "volume_above_measured_percent": 2.3, "vCPU_hours": 0.026, "longest_run": "Our DFT code, PBEsol relaxation (6 atoms, 294 k-points, 4 steps): 8 s on 4 vCPUs (AMD EPYC)"}, {"method": "PBEsol", "program": "VASP 6.6.1", "values": {"formation energy": -1.177}, "volume_above_measured_percent": 2.2}, {"method": "revPBE", "program": "our DFT code", "caution": "Some of these results are doubtful; see the notes after them.", "values": {"formation energy": -1.031}, "volume_above_measured_percent": 42.6, "vCPU_hours": 0.064, "longest_run": "Our DFT code, revPBE relaxation (6 atoms, 64 k-points, 25 steps): 37 s on 4 vCPUs (AMD EPYC)"}, {"method": "RPBE", "program": "our DFT code", "caution": "Some of these results are doubtful; see the notes after them.", "values": {"formation energy": -1.021}, "volume_above_measured_percent": 33.9, "vCPU_hours": 0.058, "longest_run": "Our DFT code, RPBE relaxation (6 atoms, 64 k-points, 19 steps): 23 s on 4 vCPUs (AMD EPYC)"}], "GGAs with dispersion forces": [{"method": "BEEF-vdW", "program": "VASP 6.6.1", "values": {"formation energy": -1.154}, "volume_above_measured_percent": 14.7}, {"method": "optB86b-vdW", "program": "VASP 6.6.1", "values": {"formation energy": -1.235}, "volume_above_measured_percent": 2.5}, {"method": "optB88-vdW", "program": "VASP 6.6.1", "values": {"formation energy": -1.257}, "volume_above_measured_percent": 4.5}, {"method": "PBE+D3", "program": "our DFT code", "values": {"formation energy": -1.19}, "volume_above_measured_percent": 1.7, "vCPU_hours": 0.038, "longest_run": "Our DFT code, PBE+D3 relaxation (6 atoms, 64 k-points, 8 steps): 17 s on 4 vCPUs (AMD EPYC)"}, {"method": "rev-vdW-DF2", "program": "VASP 6.6.1", "values": {"formation energy": -1.223}, "volume_above_measured_percent": 3.0}, {"method": "revPBE+D3", "program": "our DFT code", "values": {"formation energy": -1.172}, "volume_above_measured_percent": -0.4, "vCPU_hours": 0.037, "longest_run": "Our DFT code, revPBE+D3 relaxation (6 atoms, 64 k-points, 8 steps): 15 s on 4 vCPUs (AMD EPYC)"}, {"method": "rVV10", "program": "VASP 6.6.1", "values": {"formation energy": -1.237}, "volume_above_measured_percent": 5.8}, {"method": "vdW-DF-cx", "program": "VASP 6.6.1", "values": {"formation energy": -1.213}, "volume_above_measured_percent": 0.6}, {"method": "vdW-DF2", "program": "VASP 6.6.1", "values": {"formation energy": -1.229}, "volume_above_measured_percent": 15.3}, {"method": "vdW-DF3-opt2", "program": "VASP 6.6.1", "values": {"formation energy": -1.242}, "volume_above_measured_percent": 1.9}], "meta-GGAs": [{"method": "LAK", "program": "VASP 6.6.1", "values": {"formation energy": -1.224}, "volume_above_measured_percent": 9.4}, {"method": "MS2", "program": "VASP 6.6.1", "values": {"formation energy": -1.149}, "volume_above_measured_percent": 6.5}, {"method": "revTPSS", "program": "VASP 6.6.1", "notes": ["In our tests this functional took one or more elements, which it isn't run on, to energies that seem too low by over 0.1 eV per atom. A compound could do the same."], "caution": "Some of these results are doubtful; see the notes after them.", "values": {"formation energy": -1.211}, "volume_above_measured_percent": 23.6}, {"method": "r²SCAN", "program": "our DFT code", "values": {"formation energy": -1.242, "cohesive energy": 3.39}, "volume_above_measured_percent": 6.2, "vCPU_hours": 0.041, "longest_run": "Our DFT code, r²SCAN single point with band energies (6 atoms, 64 k-points, bands at 65 k-points): 8 s on 4 vCPUs (Intel Xeon)"}, {"method": "r²SCAN", "program": "VASP 6.6.1", "values": {"formation energy": -1.243, "cohesive energy": 3.37}, "volume_above_measured_percent": 6.2}, {"method": "r²SCAN", "program": "ABINIT 10.8.3", "notes": ["With this program's PAW files, the formation energies of some oxides, nitrides and fluorides lay 0.04 to 0.07 eV per atom from another program's in tests."], "values": {"formation energy": -1.238}, "volume_above_measured_percent": 6.3}, {"method": "r²SCAN+D3", "program": "our DFT code", "values": {"formation energy": -1.275}, "volume_above_measured_percent": 1.6, "vCPU_hours": 0.066, "longest_run": "Our DFT code, r²SCAN+D3 relaxation (6 atoms, 64 k-points, 7 steps): 27 s on 4 vCPUs (Intel Xeon)"}, {"method": "r²SCAN+D4", "program": "our DFT code", "values": {"formation energy": -1.278}, "volume_above_measured_percent": 2.6, "vCPU_hours": 0.059, "longest_run": "Our DFT code, r²SCAN+D4 relaxation (6 atoms, 64 k-points, 6 steps): 24 s on 4 vCPUs (Intel Xeon)"}, {"method": "r²SCAN+rVV10", "program": "our DFT code", "values": {"formation energy": -1.293, "cohesive energy": 3.59}, "volume_above_measured_percent": 1.2, "vCPU_hours": 0.038, "longest_run": "Our DFT code, r²SCAN+rVV10 relaxation (6 atoms, 64 k-points, 7 steps): 8 s on 4 vCPUs (AMD EPYC)"}, {"method": "SCAN", "program": "VASP 6.6.1", "values": {"formation energy": -1.103}, "volume_above_measured_percent": 4.9}, {"method": "r²SCAN+rVV10, corrected for spin–orbit coupling", "program": "our DFT code", "structure_from": "r²SCAN+rVV10", "spin_orbit_shift_from": {"formation energy": "r²SCAN+rVV10+SOC in our DFT code"}, "values": {"formation energy": -1.137}, "vCPU_hours": 0.038, "longest_run": "Our DFT code, r²SCAN+rVV10+SOC single point with band energies (6 atoms, 75 k-points, with a search for the band edges over many further k-points): 7 s on 16 vCPUs (AMD EPYC)"}, {"method": "r²SCAN, corrected for spin–orbit coupling", "program": "our DFT code", "structure_from": "r²SCAN", "spin_orbit_shift_from": {"formation energy": "r²SCAN+SOC in our DFT code"}, "values": {"formation energy": -1.083}, "vCPU_hours": 0.033, "longest_run": "Our DFT code, r²SCAN+SOC single point with band energies (6 atoms, 75 k-points, bands at 13 k-points): 6 s on 4 vCPUs (AMD EPYC)"}], "hybrid functionals": [{"method": "B3LYP", "program": "our DFT code", "caution": "Some of these results are doubtful; see the notes after them.", "values": {"formation energy": -1.115}, "volume_above_measured_percent": 48.1, "vCPU_hours": 1.7, "longest_run": "Our DFT code, B3LYP relaxation (6 atoms, 75 k-points, 25 steps): 5.5 min on 16 vCPUs (Intel Xeon)"}, {"method": "HSE06", "program": "our DFT code", "values": {"formation energy": -1.107}, "volume_above_measured_percent": 13.0, "vCPU_hours": 0.33, "longest_run": "Our DFT code, HSE06 relaxation (6 atoms, 75 k-points, 8 steps): 30 s on 16 vCPUs (AMD EPYC)"}, {"method": "HSE06", "program": "VASP 6.6.1", "values": {"formation energy": -1.107}, "volume_above_measured_percent": 11.1}, {"method": "HSE06+D3", "program": "our DFT code", "values": {"formation energy": -1.174}, "volume_above_measured_percent": -3.3, "vCPU_hours": 0.38, "longest_run": "Our DFT code, HSE06+D3 relaxation (6 atoms, 75 k-points, 7 steps): 46 s on 16 vCPUs (AMD EPYC)"}, {"method": "HSEsol", "program": "our DFT code", "values": {"formation energy": -1.162}, "volume_above_measured_percent": 1.8, "vCPU_hours": 0.4, "longest_run": "Our DFT code, HSEsol relaxation (6 atoms, 75 k-points, 8 steps): 68 s on 16 vCPUs (AMD EPYC)"}, {"method": "PBE0", "program": "our DFT code", "values": {"formation energy": -1.123}, "volume_above_measured_percent": 12.9, "vCPU_hours": 0.56, "longest_run": "Our DFT code, PBE0 relaxation (6 atoms, 75 k-points, 12 steps): 93 s on 16 vCPUs (AMD EPYC)"}, {"method": "r²SCAN0", "program": "our DFT code", "values": {"formation energy": -1.186}, "volume_above_measured_percent": 4.6, "vCPU_hours": 0.45, "longest_run": "Our DFT code, r²SCAN0 relaxation (6 atoms, 75 k-points, 6 steps): 78 s on 16 vCPUs (Intel Xeon)"}, {"method": "r²SCANh", "program": "our DFT code", "values": {"formation energy": -1.221}, "volume_above_measured_percent": 5.5, "vCPU_hours": 0.32, "longest_run": "Our DFT code, r²SCANh relaxation (6 atoms, 75 k-points, 6 steps): 41 s on 16 vCPUs (AMD EPYC)"}, {"method": "HSE06, corrected for spin–orbit coupling", "program": "our DFT code", "structure_from": "HSE06", "spin_orbit_shift_from": {"formation energy": "r²SCAN+SOC in our DFT code"}, "values": {"formation energy": -0.947}, "vCPU_hours": 0.14, "longest_run": "Our DFT code, HSE06+SOC single point with band energies (6 atoms, 36 k-points, bands at 2 k-points): 26 s on 16 vCPUs (AMD EPYC)"}]}, "without_a_value": [{"methods": ["AM05 in VASP"], "why": "It gave no result. The electrons did not reach self-consistency."}, {"methods": ["r²SCAN-L in VASP"], "why": "Our set-up doesn't run it."}, {"methods": ["OFR2 in VASP"], "why": "Our set-up doesn't run it."}], "notes_on_the_results": {"notes_on_several_methods": [{"methods": ["BLYP", "PBE in our DFT code", "revPBE", "RPBE", "revTPSS", "B3LYP"], "note": "Its relaxation moved far from the starting structure, so its bonding may differ from the real crystal's."}, {"methods": ["BLYP", "revPBE", "RPBE", "revTPSS", "B3LYP"], "note": "Its layers, chains or molecules are all but unbound in this functional, so its volume probably depends on where the relaxation stopped."}]}}